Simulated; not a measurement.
{"formula": "TbVO4", "space_group": "I4_1/amd", "property": "relaxed structure and ground state", "method": {"name": "B3LYP", "program": "our DFT code", "in_general": "The crystal is relaxed with density functional theory in our DFT code, a plane-wave PAW code, using B3LYP, a hybrid functional that was fitted to molecules, with a fifth of exact exchange, with spin. DFT starts from a learned potential's guess (PET-MAD or PET-OMat) where that lies near the starting structure, and from the starting structure too where the guess goes far. A few collinear magnetic orders are tried wherever a moment survives, and the relaxation keeps the starting symmetry unless such an order lowers it. All this is at 0 K, for perfectly ordered crystals, without zero-point energy, spin–orbit coupling, a Hubbard U or long-range dispersion forces. Here r²SCAN relaxes each crystal first and searches its magnetic orders. B3LYP then relaxes it again on a coarser k-mesh, and its energy is corrected to the usual mesh by the change that r²SCAN shows between the two. In HSE06, where we tested it, that leaves an error of about 2 meV per atom in an insulator, and up to 20 in a metal. Where both functionals give a crystal no moments and a gap of over 0.15 eV, and r²SCAN shows that the coarser mesh displaces its structure, that is corrected in the same way.", "caveats": ["Holding 4f in the core can leave false steps in formation energy against La and Lu, which keep it in the valence. We haven't measured them in B3LYP. A frozen 4f shell overstates the lanthanides' contraction. In our r²SCAN tests against measured cells, insulators' volumes were typically 2% too large with Pr or Nd and 1 to 2% too small with Dy to Tm, against 0.5% too large with Y, La or Lu.", "Tb's filled 4f level can really lie above the anions' bands, and narrow the gap greatly. Tb₂O₃'s measured optical gap is 3.8 eV (quoted by Gillen et al., arXiv:1208.0503), while in our test HSE06 gave 5.1 with that shell frozen.", "Our PAW files hold the 4f electrons of Tb in the core, as those of a trivalent ion, so its 4f moments and levels are left out unless a method treats that shell by name."]}, "notes": ["Tb is calculated as trivalent, with its 4f electrons held in the core, so their moment and levels are left out. Its PAW file is pslibrary's, regenerated by Quantum ESPRESSO 7.5's atomic code with an added f projector that was set by agreement with VASP."], "values": {"volume_Å3_per_atom": 13.75, "density_g_per_cm3": 5.51, "band_gap_eV": 4.79, "least_direct_gap_eV": 4.79, "magnetic_order_without_4f_moments": "none"}, "structure": {"origin_choice": 2, "cell": {"a": 7.216, "c": 6.339}, "sites": [["Tb", "4a", 0, 0.75, 0.125], ["V", "4b", 0, 0.25, 0.375], ["O", "16h", 0, 0.0679, 0.2031]], "relaxed_in": "B3LYP", "starting_structure": "a measured one from the Crystallography Open Database", "before_relaxation": {"space_group": "I4_1/amd", "origin_choice": 2, "cell": {"a": 7.177, "c": 6.329}, "sites": [["Tb", "4a", 0, 0.75, 0.125], ["V", "4b", 0, 0.25, 0.375], ["O", "16h", 0, 0.065, 0.201]]}}, "measured": ["Measured at an unlisted temperature: a = 7.177 Å and c = 6.329 Å (Fuess and Kallel, Journal of Solid State Chemistry 5, 11, 1972; COD 1526059). The relaxed volume is 1.2% larger. In the measured cell, the relaxed fractional coordinates put every atom within 0.03 Å of its measured place."], "notes_on_the_results": {"notes": ["Relaxed TbVO₄: space group I4_1/amd, 12 atoms in the primitive cell, 13.75 Å³ per atom, 5.51 g/cm³", "Neighbours: Tb has 8 O (4 at 2.35 and 4 at 2.46 Å) [distorted TbO₈ triangular dodecahedron]. V has 4 O at 1.71 Å [VO₄ tetrahedron, angles 101 to 114°]. O has 1 V at 1.71 Å and 2 Tb at 2.35 and 2.46 Å. The shortest Tb–V distance is 3.17 Å, Tb–Tb 3.94 Å and V–V 3.94 Å.", "Formation energy: −3.347 eV per atom, from hcp Tb (space group P6_3/mmc, with weak ferromagnetic 5d moments in B3LYP), bcc V (space group Im-3m) and O₂ molecules.", "Holding 4f in the core can leave false steps in formation energy against La and Lu, which keep it in the valence. We haven't measured them in B3LYP. A frozen 4f shell overstates the lanthanides' contraction. In our r²SCAN tests against measured cells, insulators' volumes were typically 2% too large with Pr or Nd and 1 to 2% too small with Dy to Tm, against 0.5% too large with Y, La or Lu. Tb's filled 4f level can really lie above the anions' bands, and narrow the gap greatly. Tb₂O₃'s measured optical gap is 3.8 eV (quoted by Gillen et al., arXiv:1208.0503), while in our test HSE06 gave 5.1 with that shell frozen.", "Magnetism: no moments. Tb's 4f moment is left out, since its 4f electrons are held in the core.", "r²SCAN had relaxed the crystal to 13.43 Å³ per atom.", "Band gap (B3LYP): 4.79 eV, direct, at Γ. On this structure r²SCAN's gap is 3.36 eV, and direct."]}, "run_times": {"this_calculation": ["Our DFT code, r²SCAN single point, 4 runs (12 atoms): from 4 s (3×3×3 k-mesh) to 14 s (6×6×6 k-mesh) on 4 vCPUs, summing to 34 s.", "Our DFT code, r²SCAN relaxation (12 atoms, 4×4×4 k-mesh, 6 steps): 7 s on 4 vCPUs (AMD EPYC 9R45).", "Our DFT code, B3LYP relaxation (12 atoms, 3×3×3 k-mesh, 5 steps): 51 s on 16 vCPUs (AMD EPYC).", "Our DFT code, r²SCAN single point with band energies, 3 runs (12 atoms, 4×4×4 k-mesh): from 5 s (bands at 9 k-points) to 20 s (bands at 60 k-points) on 4 vCPUs, summing to 30 s.", "Our DFT code, B3LYP single point with band energies (12 atoms, 3×3×3 k-mesh, bands at 1 k-point): 14 s on 16 vCPUs (Intel Xeon).", "Together these used 22 vCPU-minutes."]}}